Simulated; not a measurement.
{"step": "Ni(dmap)2* + H* → Ni(dmap)* + Hdmap*", "covered_by": "H*, 18 in the cell, or 11.0 a nm²", "abbreviations": {"Hdmap": "1-dimethylamino-2-propanol, C5H13NO", "dmap": "1-dimethylamino-2-propoxide, C5H12NO"}, "face": "NiAl(110)", "about": "Part of a network of reactions for the thermal atomic layer deposition of NiAl on itself. The slab was cut from the crystal at rev-vdW-DF2's lattice (a = 2.881 Å), and is 6.2 Å thick, with its lowest 50% of atoms held and Al and Ni outermost. In rev-vdW-DF2 it had the lowest surface energy of 8 endings of 5 low-index faces that aren't polar, each in its smallest cell, at chemical potentials midway between those of the film's equilibria with its two neighbouring solids. In rev-vdW-DF2's tests of this slab with Cl, CO and an adatom, a finer k-mesh than the energies' moved an energy of adsorption by up to 0.02 eV (1.2%), a wider cell (where the site was the same) by 0.01 eV (1.1%), and more held layers by 0.04 eV (2.9%), where the percentages are of those energies' mean size.", "method": "Plane-wave PAW DFT in our DFT code. rev-vdW-DF2 made the structures and vibrations, from starts that learned potentials proposed, and r²SCAN+rVV10, optB88-vdW and RPBE are single points on those structures. optB88-vdW is close kin to rev-vdW-DF2, so their agreement shows little. RPBE has no dispersion, so it binds large fragments too weakly, to the slab and to each other. A star marks what is adsorbed. Energies are electronic, with no zero-point energy unless they say so. PET-MAD ran with D3 dispersion. The slab is Al56Ni56, with its lowest 56 atoms held, in a cell of 1.64 nm² by 27.5 Å, with a dipole correction. Its k-mesh is 2×2 shifted for structures and 3×3 for energies, which are extrapolated from a Gaussian smearing of 0.2 eV. Each energy had a search for lower electronic states. rev-vdW-DF2's also tested for a magnet, and the other methods have spin only where it found one. In a bond or a structure the slab's atoms are marked (s) and the layer's (l), and z is from the slab's highest atom under the layer alone. Atoms count as bonded within 1.22 times the sum of their covalent radii plus 0.1 Å, and hollows of different stacking aren't told apart. Wavenumbers are with the slab held still, so by the reduced mass the stretch of a bond to one of its atoms is too low, by up to about half where that atom is much the lighter. The layer is held still too, so the stretch of a heavy atom's bond to one of its light atoms can be several times too low. The layer's copies are spectators, and whatever the equation names is added to them. Every structure has that same count, which stay whole on the slab but are arranged anew, and its energy is taken against the layer alone, as its own search arranged it, which needn't be the lowest way. What is added can squeeze the spectators into the rest of a small cell, which can cost more than on a wide face at this coverage. Only a metal atom that is added, bare or in a complex, may bond to spectators, and not if one of its ligands is their like. Any other bond to one counts as another species, and so as another step. Whether such a layer would form, or last at a process's temperature, isn't tested here. Each reactant and product is at its lowest found, in a cell of its own with the whole layer. But Ni(dmap)2* was sought by landing the free molecule, so a lower form may lie behind a barrier. A path may pass through such a form, and the values still count from the given one.", "the_layer_alone_in_rev-vdW-DF2": {"copies_by_their_bonds": {"H to 1 Al and 2 Ni": 13, "H to 1 Al and 1 Ni": 3, "H to 2 Al and 1 Ni": 2}}, "search": "The learned potential PET-MAD began 64 scans, and refined the lowest. Another search began from a low pose of Ni(dmap)2* that DFT had relaxed. DFT tried only the lowest few paths, and a lower one may exist. Moves between sites, of the spectators too, are taken to be faster than the step.", "known_errors": ["Against 15 barriers of small molecules on Ru, Rh, Ir and NiAl, derived from measurements (three are those of functionals that match molecular beams, one of them RPBE), the mean absolute error was 0.41 eV (46% of the mean size) in rev-vdW-DF2, 0.50 (55%) in r²SCAN+rVV10, 0.35 (39%) in optB88-vdW and 0.16 (18%) in RPBE. On average rev-vdW-DF2 put the 7 from the gas 0.56 eV (77%) too low, the 5 splittings on the surface 0.29 eV (31%) too low and the 3 recombinations 0.28 eV (22%) too high. In rev-vdW-DF2, 29 differences between them of over 0.2 eV (0.87 on average) were 58% off, and 86% had the right sign. So rev-vdW-DF2 missed our pass mark (0.2 eV and 25%, with differences under 50% off and 85% right in sign). RPBE met it. Trends between faces are barely tested. No measured case had a halogen, a precursor or a large ligand, or was on Mo or a silicide.", "In all 26 whole reactions that were checked against tabulated enthalpies (of metal halides, carbonyls and RuO₄), all four methods put the way from the gaseous precursor to the film too far uphill, by a mean 1.6 to 1.9 eV a molecule (47% to 57% of the mean size). Their spread doesn't show this error, and how it's shared among the steps is unknown.", "That check is of clean faces. Among spectators only two values were checked, water's binding among O on Ru and CO's barrier to burning among O on Rh (with 0.44 of a layer, against the measured 0.5), and the mean absolute error was 0.18 eV (20% of the mean size) in rev-vdW-DF2, 0.33 (37%) in r²SCAN+rVV10, 0.18 (21%) in optB88-vdW and 0.27 (30%) in RPBE. These are too few for a pass.", "A lower arrangement may exist. A fragment that is no step's reactant has seldom had such a start.", "Of 161 random states and tops on covered faces, a search twice as long from another seed found one lower by over 0.1 eV for 29 (18%), by 1.12 eV at most, and only a higher one for 25. It found one for 1 of the 2 that had none.", "In 14 random cases with no spin in the narrower cells, VASP's r²SCAN+rVV10 gave the saddles' heights over their two ends within 0.008 eV of this program's on average (1.0% of their mean size), and 0.04 eV at worst."], "outcome": "On the lowest proposed path DFT couldn't converge this step's saddle, so the barrier is only an estimate, which may be too high or too low. The top is no stationary point: DFT relaxed it with its reacting coordinates held where PET-MAD's path was highest, and with springs on any other bond within the adsorbate that was about to part. ", "in_rev-vdW-DF2": {"apart": {"Ni(dmap)2*": "O to 1 Al (×2)", "H*": "H to 1 Al and 2 Ni"}, "at_the_top": {"bonds_to_the_slab_Å": {"O8–Al(s)": [1.84], "O27–Al(s)": [1.84], "H40–Ni(s)": [1.57], "H40–Al(s)": [1.91, 1.97]}, "own_bonds_Å": {"C2–C6": 1.52, "Ni1–O8": 2.05, "C6–O8": 1.42, "C6–C9": 1.53, "Ni1–N12": 2.04, "C9–N12": 1.49, "N12–C13": 1.48, "N12–C17": 1.48, "C21–C25": 1.52, "Ni1–O27": 1.89, "C25–O27": 1.43, "C25–C28": 1.53, "C28–N31": 1.48, "N31–C32": 1.47, "N31–C36": 1.46}, "bader_charge_e": -1.27, "bader_charges_e": {"Ni1": 0.77, "C2": 0.02, "C6": 0.52, "O8": -1.27, "C9": 0.28, "N12": -0.93, "C13": 0.3, "C17": 0.31, "C21": 0.02, "C25": 0.5, "O27": -1.27, "C28": 0.31, "N31": -0.95, "C32": 0.32, "C36": 0.34}, "work_function_eV": {"the_layer_alone": 4.53, "with_it": 3.19}, "moment_of_the_cell_μB": 1.2, "wavenumbers_cm-1": "42 57 61 64 72 80 95 110 122 127 128 146 158 179 186 204 214 231 245 254 266 271 278 280 290 334 345 353 377 406 417 429 442 446 467 507 556 654 662 712 787 791 804 848 850 885 895 931 936 971 991 998 1017 1036 1038 1066 1070 1077 1081 1103 1115 1142 1155 1165 1177 1219 1237 1265 1281 1295 1302 1321 1324 1336 1345 1359 1364 1384 1390 1403 1409 1419 1421 1424 1426 1432 1435 1436 1440 1442 1444 1449 1451 1458 1462 1581 2826 2839 2844 2873 2891 2891 2894 2901 2933 2943 2961 2975 2978 2990 2999 3001 3008 3008 3013 3022 3024 3035 3042 3081", "to_the_nearest_spectators_Å": ["Ni1–H(l) 1.71", "H11–H(l) 2.15", "H40–H(l) 2.18"]}}, "notes": ["Some of the clean face's values are from a cell of another width.", "The clean face's top is no saddle.", "The two faces' tops are bound in unlike ways, so their difference includes a change of path."], "notes_on_the_results": {"doubts": ["Another path has a saddle in rev-vdW-DF2, at +1.45 eV from this top."]}, "run_times": ["a search for a fragment's layers with the learned potential PET-MAD (151 atoms): 2,914 s on 16 vCPUs (AMD EPYC).", "anneals by molecular dynamics, and relaxations with a learned potential, and not DFT (130 atoms): 34 s on one shared H100.", "relaxations with a learned potential, and not DFT (130 atoms): 1 s on one shared H100.", "rev-vdW-DF2 relaxation of a slab in our DFT code, 4 runs (130 atoms): 80 to 413 s each on 16 vCPUs (AMD EPYC, Intel Xeon).", "rev-vdW-DF2 single point on a slab in our DFT code, with a search for lower electronic states, 3 runs (130 atoms): 43 to 1,575 s each on 16 vCPUs (AMD EPYC, Intel Xeon).", "a search for a fragment's poses with the learned potential PET-MAD (151 atoms): 1,405 s on 16 vCPUs (AMD EPYC).", "a search for a step's saddles with the learned potential PET-MAD, 3 runs (152 to 170 atoms): 6,854 to 11,516 s each on 16 vCPUs (AMD EPYC, Intel Xeon).", "a search for a fragment's poses among spectators with the learned potential PET-MAD (169 atoms): 697 s on 16 vCPUs (AMD EPYC).", "rev-vdW-DF2 search for a saddle and its ends in our DFT code, with the learned potential PET-MAD choosing the steps, 2 runs (170 atoms): 4,989 to 39,037 s each on 16 vCPUs (Intel Xeon).", "r²SCAN+rVV10 single point on a slab in our DFT code, with a search for lower electronic states (130 atoms): 519 s on 16 vCPUs (Intel Xeon).", "optB88-vdW single point on a slab in our DFT code, with a search for lower electronic states (130 atoms): 133 s on 16 vCPUs (Intel Xeon).", "RPBE single point on a slab in our DFT code, with a search for lower electronic states (130 atoms): 71 s on 16 vCPUs (AMD EPYC).", "rev-vdW-DF2 single point on a slab in our DFT code, with a search for lower electronic states (170 atoms): 323 s on 32 vCPUs (AMD EPYC).", "r²SCAN+rVV10 single point on a slab in our DFT code, with a search for lower electronic states (170 atoms): 566 s on 32 vCPUs (AMD EPYC).", "optB88-vdW single point on a slab in our DFT code, with a search for lower electronic states (170 atoms): 343 s on 32 vCPUs (AMD EPYC).", "RPBE single point on a slab in our DFT code, with a search for lower electronic states (170 atoms): 203 s on 32 vCPUs (AMD EPYC).", "rev-vdW-DF2 force constants of an adsorbate by finite differences in our DFT code, 7 runs (170 atoms): 1,337 to 4,032 s each on 16 vCPUs (AMD EPYC, AMD EPYC 9755)."]}